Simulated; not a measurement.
{"formula": "HfTa3Ga2", "space_group": "Fmm2", "property": "plasma frequency and Fermi velocity", "method": {"name": "r²SCAN", "program": "The DFT code and BoltzTraP2 26.3.1", "known_error": "In our tests on 28 metals, its plasma frequencies missed the measured ones by 13% in the median and were mostly too high, most of all in the magnets Fe and FeSn, at 1.7 and 2.6 times the measured."}, "notes": ["BoltzTraP2 interpolated the bands from 343 irreducible k-points. The sums over the Fermi surface are at 300 K, without spin–orbit coupling. The plasma frequency is Drude's, unscreened. All electrons are taken to have one mean free path λ, which isn't calculated. Correlations that make electrons heavier are left out."], "values": {"plasma_frequency_eV": 3.62, "rms_fermi_velocity_1e5_m_per_s": 4.1, "resistivity_times_mean_free_path_1e-16_ohm_m2": 16.5, "lowest_plasma_frequency_eV": 2.72, "highest_plasma_frequency_eV": 4.9, "resistivity_times_mean_free_path_along_best_axis_1e-16_ohm_m2": 9.43, "resistivity_times_mean_free_path_along_worst_axis_1e-16_ohm_m2": 27.1}, "structure": {"cell": {"a": 5.136, "b": 9.044, "c": 8.941}, "sites": [["Hf", "4a", 0, 0, 0], ["Ta", "4a", 0, 0, 0.3143], ["Ta", "8c", 0, 0.1541, 0.6539], ["Ga", "8b", 0.25, 0.25, 0.4025]], "relaxed_in": "r²SCAN", "starting_structure": "a calculated one from the Open Quantum Materials Database"}, "ground_state": {"method": "r²SCAN", "program": "dft", "energy_above_hull_meV_per_atom": 21, "magnetic_order": "none"}, "notes_on_the_results": {"notes": ["The plasma frequency is 4.90 eV along a, 2.81 along c and 2.72 along b, with a root mean square of 3.62. On their own k-mesh, these sums have 0.51 states per eV and atom at the Fermi level.", "The resistivity times λ is 9.43 × 10⁻¹⁶ Ω m² along a, 25.6 along c and 27.1 along b, with a harmonic mean of 16.5."]}, "run_times": {"this_property": ["r²SCAN single point with band energies (6 atoms, 8×8×8 k-mesh, bands at 125 k-points): 22 s on 4 vCPUs (AMD EPYC).", "r²SCAN single point with band energies, 2 runs (6 atoms, 8×8×8 k-mesh): 11 s (bands at 343 k-points) and 14 s (bands at 320 k-points) on 16 vCPUs (AMD EPYC).", "BoltzTraP2, band interpolation and Boltzmann transport, 2 runs (6 atoms, 4 bands): 4 s (125 irreducible k-points) and 4 s (343 irreducible k-points) on 4 vCPUs (Intel Xeon).", "Together these used 8.7 vCPU-minutes."]}}